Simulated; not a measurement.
{"formula": "Ti2Pd9Ag", "space_group": "P4/mmm", "property": "optical response and colour of a metal", "method": {"name": "r²SCAN", "program": "dft", "known_error": "In our tests on 21 metals, its reflectance near 633 nm missed the measured one by 4 percentage points in the median, but by 19 to 28 in copper, TiN and AuAl₂, and in an earlier test by 38 in VN."}, "notes": ["The spectrum is that of independent particles, without local fields or spin–orbit coupling. The free electrons' damping isn't calculated, but taken as 0.1 eV. The transitions between bands are smeared by 0.1 eV, and their lifetimes, which would smooth peaks and dips, are left out.", "A reflectance is a flat surface's at normal incidence, and the colour is that of its mirror reflection in daylight. They and ε are means over polarisations. The film is free-standing and has that mean ε, and the sunlight is AM1.5G. The sphere is far smaller than the wavelength, and a value for a range is a mean over photon energy. The dip is the lowest clear local minimum from 390 to 750 nm, and its place is only rough.", "The lowest plasmon is taken as the first energy at which ε₁ rises through zero with an ε₂ under 2, or under 5 if that zero is sharp. The strongest peak of energy loss can lie far higher. Over 8 eV ε₁ often grazes zero, so the plasmon can be many eV wide, and another zero could have counted. Its energy hasn't been tested against measurement."], "structure": {"cell": {"a": 3.918, "c": 11.743}, "sites": [["Ti", "2g", 0, 0, 0.3294], ["Pd", "1c", 0.5, 0.5, 0], ["Pd", "2e", 0, 0.5, 0.5], ["Pd", "2h", 0.5, 0.5, 0.3382], ["Pd", "4i", 0, 0.5, 0.1763], ["Ag", "1a", 0, 0, 0]], "relaxed_in": "r²SCAN", "starting_structure": "a calculated one from the Alexandria database"}, "values": {"unscreened_plasma_energy_of_free_electrons_eV": 3.89, "least_unscreened_plasma_energy_over_polarisations_eV": 2.49, "polarisation_of_plasmon_and_onset": "across c", "lowest_plasmon_eV": 8.41, "interband_onset_eV": null, "reflectance_percent": {"450 nm": 64, "550 nm": 63, "633 nm": 67, "650 nm": 67}, "permittivity_at_633_nm": {"ε1": -7.1, "ε2": 37}, "dip_in_reflectance": {"wavelength_nm": 530, "reflectance_percent": 62}, "interband_ε2": {"0.5 eV": 40, "0.75 eV": 32, "1 eV": 24, "1.25 eV": 33, "1.5 eV": 49, "2 eV": 35, "3 eV": 21, "5 eV": 6.0}, "plasmonic_quality_−ε1/ε2_at_633_nm": 0.19, "colour_CIELAB": {"L*": 84, "a*": 2, "b*": 0, "C*": 2}, "sunlight_absorbed_by_an_opaque_piece_percent": 37, "daylight_through_a_10_nm_film_percent": 13, "width_of_hyperbolic_range_eV": 0.0, "absorption_of_a_small_sphere_in_water_um2_per_um3": {"400 to 700 nm": 9.4, "700 to 1350 nm": 2.6}, "mean_interband_ε2_from_800_to_2500_nm": 34}, "ground_state": {"method": "r²SCAN", "program": "dft", "energy_above_hull_meV_per_atom": 3, "magnetic_order": "none"}, "notes_on_the_results": {"notes": ["The free electrons' plasma energy is 3.89 eV (4.4 across c and 2.5 along c). The plasmon is given for light polarised across c, where the crystal conducts best. That polarisation's ε₁ first rises through zero at 0.81 eV, but with an ε₂ of 19 that is too damped to count as a plasmon. The lowest zero that is sharp, or has little loss, is the plasmon at 8.41 eV.", "Up to 8 eV, the mean ε₂ of the transitions between bands has a local peak of 50 at 1.6 eV. For light polarised across c, the ε₂ of the transitions between bands is already over 1 at 0.3 eV, the lowest energy that is looked at, so no onset is given. A clear window, in which it stays under 1 just above the plasmon, is looked for only where the plasmon lies under 5 eV.", "The absorption of a small sphere of it in water has no strong, clear peak between 0.5 and 5 eV, but rises to 90 μm² per μm³ by 5 eV. The sphere's plasmon needs ε₁ near −3.5 and a small ε₂.", "From 0.32 eV to 0.80 eV, ε₁ is negative for one polarisation and positive for another, and that is the widest of several such stretches. But to count as hyperbolic it has to be larger in size than ε₂ in both, and no such range is 0.05 eV wide. Within that stretch it comes nearest at 0.48 eV, where ε is −70 + 52i across c and 36 + 60i along c."]}, "run_times": {"this_property": ["r²SCAN single point with independent-particle optics (12 atoms, 324 k-points, 162-point k-mesh for the optics, 215 bands, k·p interpolation between the k-points): 3.5 min on 4 vCPUs (AMD EPYC)."]}}